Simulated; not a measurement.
{"formula": "Zr5Sn3B", "space_group": "P6_3/mcm", "property": "plasma frequency and Fermi velocity", "method": {"name": "r²SCAN", "program": "The DFT code and BoltzTraP2 26.3.1", "known_error": "In our tests on 28 metals, its plasma frequencies missed the measured ones by 13% in the median and were mostly too high, most of all in the magnets Fe and FeSn, at 1.7 and 2.6 times the measured."}, "notes": ["BoltzTraP2 interpolated the bands from 2093 irreducible k-points. The sums over the Fermi surface are at 300 K, without spin–orbit coupling. The plasma frequency is Drude's, unscreened. All electrons are taken to have one mean free path λ, which isn't calculated. Correlations that make electrons heavier are left out."], "values": {"plasma_frequency_eV": 2.69, "rms_fermi_velocity_1e5_m_per_s": 3.28, "resistivity_times_mean_free_path_1e-16_ohm_m2": 24.2, "lowest_plasma_frequency_eV": 1.84, "highest_plasma_frequency_eV": 3.86, "resistivity_times_mean_free_path_along_best_axis_1e-16_ohm_m2": 12.4, "resistivity_times_mean_free_path_along_worst_axis_1e-16_ohm_m2": 46.1}, "structure": {"cell": {"a": 8.552, "c": 5.829}, "sites": [["Zr", "4d", "1/3", "2/3", 0], ["Zr", "6g", 0.2295, 0, 0.25], ["Sn", "6g", 0.6013, 0, 0.25], ["B", "2b", 0, 0, 0]], "relaxed_in": "r²SCAN", "starting_structure": "a calculated one from the Materials Project"}, "ground_state": {"method": "r²SCAN", "program": "dft", "energy_above_hull_meV_per_atom": 0, "magnetic_order": "none"}, "notes_on_the_results": {"notes": ["The plasma frequency is 1.84 eV in the ab plane and 3.86 along c, with a root mean square of 2.69.", "The resistivity times λ is 46.1 × 10⁻¹⁶ Ω m² in the ab plane and 12.4 along c, with a harmonic mean of 24.2."]}, "run_times": {"this_property": ["r²SCAN single point with band energies, 12 runs (18 atoms, 175 k-points): from 11 s (bands at 35 k-points) to 81 s (bands at 1,046 k-points) on 16 vCPUs (AMD EPYC), summing to 7.8 min.", "BoltzTraP2, band interpolation and Boltzmann transport, 6 runs (18 atoms, 8 bands): from 3 s (35 irreducible k-points) to 31 s (2,093 irreducible k-points) on 4 vCPUs (AMD EPYC), summing to 50 s.", "Together these used 2.1 vCPU-hours."]}}